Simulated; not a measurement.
{"formula": "Sc3IrO6", "space_group": "R-3", "property": "electric field gradients and quadrupole couplings", "method": {"name": "r²SCAN", "program": "dft", "known_error": "These runs use's own PAW data, which differ from the ground state's."}, "notes": ["The gradients are for atoms at rest. Vzz is the tensor's principal value of largest size. A coupling is the size of eQVzz/h, for the isotope's tabulated quadrupole moment Q (Stone, IAEA, INDC(NDS)-0833, 2021). A site's number counts its element's sites in the structure's order.", "Spin–orbit coupling is left out, which can move the gradients at and beside Ir. In our tests it moved some heavy elements' by next to nothing, and Bi's in Bi₂Se₃ by over half.", "The remaining notes are on the crystal's structure and ground state.", "In our tests on compounds of Rh, Ir, Pd, Pt or Au with oxygen or a halogen, the gap in r²SCAN was typically 30 to 50% narrower than HSE06's, which may itself be too wide.", "With spin–orbit coupling a gap in r²SCAN is usually too narrow, so it needn't be nearer the real one than the gap without."], "caution": "Some of these results are doubtful; see the notes after them.", "structure": {"cell": {"a": 8.851, "c": 10.367}, "sites": [["Sc", "18f", 0.0425, 0.2665, 0.2057], ["Ir", "3a", 0, 0, 0], ["Ir", "3b", 0, 0, 0.5], ["O", "18f", 0.0212, 0.2148, 0.4011], ["O", "18f", 0.0275, 0.1861, 0.8694]], "relaxed_in": "r²SCAN", "starting_structure": "a calculated one from the Alexandria database"}, "values": {"sites": {"Sc": {"Vzz_1e21_V_per_m2": -2.9, "asymmetry": 0.96, "isotope": "45Sc", "quadrupole_coupling_size_MHz": 15.4, "highest_NQR_line_MHz": 2.97}, "Ir1": {"Vzz_1e21_V_per_m2": -1.68, "asymmetry": 0.0, "Vzz_axis": "along c", "isotope": "191Ir", "quadrupole_coupling_size_MHz": 33.1, "highest_NQR_line_MHz": 16.6}, "Ir2": {"Vzz_1e21_V_per_m2": -5.01, "asymmetry": 0.0, "Vzz_axis": "along c", "isotope": "191Ir", "quadrupole_coupling_size_MHz": 98.9, "highest_NQR_line_MHz": 49.4}, "O1": {"Vzz_1e21_V_per_m2": 7.24, "asymmetry": 0.1, "isotope": "17O", "quadrupole_coupling_size_MHz": 4.48, "highest_NQR_line_MHz": 1.34}, "O2": {"Vzz_1e21_V_per_m2": 6.79, "asymmetry": 0.18, "isotope": "17O", "quadrupole_coupling_size_MHz": 4.2, "highest_NQR_line_MHz": 1.25}}}, "ground_state": {"method": "r²SCAN", "program": "dft", "energy_above_hull_meV_per_atom": 74, "magnetic_order": "none"}, "notes_on_the_results": {"notes": ["By Löwdin's projections in the DFT code, Ir1's d orbitals hold 7.35 electrons, and dxy + dx²−y² − (dxz + dyz)/2 − dz² is +0.25, with z along the axis of Vzz; Ir2's d orbitals hold 7.36 electrons, and dxy + dx²−y² − (dxz + dyz)/2 − dz² is −0.27, with z along the axis of Vzz. These counts move charge from anions to cations, so they compare only between sites with like neighbours, and to about 0.03 electron. A positive imbalance makes Vzz more positive, but uneven p orbitals, which aren't counted, often outweigh it.", "The gradient at Ir1 and Ir2 is less sure than the known error says.", "Where the asymmetry is near 1, Vzz's sign and axis say little."]}, "run_times": {"this_property": ["r²SCAN single point with electric field gradients (20 atoms, 196 k-points): 21 s on 4 vCPUs (Intel Xeon).", "r²SCAN single point (20 atoms, 196 k-points): 8 s on 16 vCPUs (AMD EPYC).", "Together these used 3.5 vCPU-minutes."]}}